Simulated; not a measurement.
{"formula": "In3GaSb4", "space_group": "I-42m", "property": "band gap", "method": {"name": "HSE06, without phonons or spin–orbit coupling, but for the values that name the coupling", "program": "dft"}, "notes": ["The change that spin–orbit coupling makes to the gap is from HSE06 made self-consistent with it.", "The gap with the coupling is the one to compare with measurement.", "In our tests on 16 gaps under 4 eV, HSE06 with the coupling was 0.2 eV narrower than measured on average, and it can be 1 eV narrower in an ionic crystal."], "caution": "Some of these results are doubtful; see the notes after them.", "values": {"band_gap_eV": 0.43, "gap_type": "direct", "valence_top_at": "Γ", "conduction_bottom_at": "Γ", "least_direct_gap_eV": 0.43, "band_gap_with_spin_orbit_eV": 0.17, "least_direct_gap_with_spin_orbit_eV": 0.17}, "structure": {"cell": {"a": 6.419, "c": 12.813}, "sites": [["In", "2a", 0, 0, 0], ["In", "4d", 0, 0.5, 0.25], ["Ga", "2b", 0, 0, 0.5], ["Sb", "8i", 0.2384, 0.2384, 0.3794]], "relaxed_in": "r²SCAN+rVV10", "starting_structure": "a calculated one from the Alexandria database"}, "ground_state": {"method": "r²SCAN+rVV10", "program": "dft", "energy_above_hull_meV_per_atom": 5, "band_gap_eV": 0.16, "band_gap_with_spin_orbit_eV": 0.0, "magnetic_order": "none"}, "notes_on_the_results": {"notes": ["In so narrow a gap the coupling may have inverted the bands, which this calculation doesn't check."], "on_the_method": {"known_error": "In our tests on 27 semiconductors to which it gave under 1 eV, HSE06 missed the measured gap by 0.2 eV on average."}}, "run_times": {"this_property": ["HSE06 single point with band energies, 3 runs (8 atoms): from 24 s (32 k-points, bands at 3 k-points) to 44 s (75 k-points, bands at 3 k-points) on 16 vCPUs (AMD EPYC), summing to 1.8 min.", "HSE06 single point (8 atoms, 32 k-points): 13 s on 16 vCPUs (AMD EPYC).", "HSE06+SOC single point (8 atoms, 75 k-points): 82 s on 16 vCPUs (AMD EPYC).", "HSE06+SOC single point with band energies, 2 runs (8 atoms, 75 k-points, bands at 3 k-points): 3.9 min each on 32 vCPUs (AMD EPYC).", "Together these used 5.0 vCPU-hours."]}}